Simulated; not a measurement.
{"material": "amorphous Al₄₂Si₃₆Hf₂₂ oxynitride with 21% N", "nominal_atomic_percent": {"Al": 16.03, "Hf": 8.4, "N": 12.98, "O": 48.85, "Si": 13.74}, "how_its_cells_were_made": "The learned potential PET-MAD-S 1.6 cooled 6 melts of about 100 atoms (starting temperature 3800 to 4500 K) at 83 to 98 K/ps, with its pressure corrected to DFT's, to 45% of their starting temperature, and then to 300 K in a few ps. VASP, in r²SCAN+rVV10 without spin, then relaxed each glass's atoms and volume at 0 K. Springs kept the hot anions from pairing. So fast a quench leaves more disorder than a real glass has, and the composition may really crystallise or unmix.", "cell": "Number 1 of 6. One cell's values scatter about the glass's.", "atoms_in_the_cell": {"Al": 17, "Hf": 8, "N": 13, "O": 50, "Si": 14}, "structure": {"method": "A learned potential's quench, last relaxed in r²SCAN+rVV10 by our DFT code.", "cubic_cell_side_angstrom": 10.713, "positions_angstrom": {"Al": [[3.91, 8.64, 2.33], [9.31, 5.74, 8.04], [2.3, 1.7, 3.42], [4.67, 4.06, 0.87], [4.54, 10.34, 4.37], [2.92, 7.72, 10.04], [8.92, 9.76, 7.21], [8.96, 10.08, 0.77], [7.69, 1.72, 0.49], [8.41, 2.95, 8.55], [4.36, 4.34, 5.29], [1.92, 4.31, 7.08], [5.4, 7.04, 0.76], [8.07, 7.06, 5.23], [6.24, 10.6, 7.26], [4.27, 0.38, 1.02], [1.05, 5.42, 9.78]], "Hf": [[1.59, 9.77, 5.76], [4.41, 5.11, 8.73], [7.69, 1.83, 5.23], [1.4, 4.9, 2.14], [3.57, 1.37, 6.64], [10.07, 2.59, 3.35], [9.25, 9.66, 4.46], [0.01, 8.26, 10.12]], "N": [[2.43, 10.7, 7.51], [6.22, 4.1, 5.03], [7.81, 0.24, 6.34], [0.32, 4.41, 0.37], [3.94, 6.01, 4.78], [5.67, 3.5, 2.33], [5.08, 10.05, 2.3], [5.98, 1.11, 3.91], [2.82, 0.46, 4.74], [5.22, 1.28, 8.01], [10.62, 9.42, 1.14], [9.82, 1.9, 8.07], [7.75, 0.33, 1.65]], "O": [[10.41, 10.24, 6.12], [8.65, 3.18, 0.97], [7.41, 5.52, 2.98], [6.37, 7.14, 5.06], [9.15, 0.8, 10.36], [8.33, 5.62, 6.3], [5.67, 1.24, 0.25], [8.09, 3.09, 3.54], [8.13, 6.99, 8.52], [8.68, 8.67, 10.42], [9.1, 7.19, 3.71], [3.88, 2.85, 4.39], [7.71, 3.22, 6.96], [3.69, 1.67, 2.2], [5.24, 7.12, 2.54], [2.3, 4.78, 8.74], [4.59, 3.27, 9.9], [8.96, 5.96, 1.03], [3.75, 3.85, 6.9], [1.84, 9.02, 9.49], [4.94, 10.42, 6.08], [1.53, 6.87, 0.04], [1.52, 2.58, 6.76], [7.14, 2.39, 9.58], [6.3, 7.95, 10.36], [1.94, 7.85, 5.66], [3.09, 4.48, 1.37], [9.1, 0.88, 3.98], [8.81, 4.5, 9.38], [3.48, 0.15, 10.21], [7.38, 9.43, 3.71], [1.73, 6.52, 3.3], [10.08, 9.84, 8.64], [1.63, 5.25, 5.68], [3.89, 7.96, 0.7], [7.25, 9.44, 8.31], [10.65, 6.53, 8.89], [3.85, 6.95, 8.82], [10.56, 4.36, 7.41], [5.26, 5.47, 0.0], [10.04, 4.75, 3.03], [2.49, 9.71, 2.08], [4.15, 8.56, 4.18], [8.81, 8.37, 6.07], [0.81, 0.97, 2.59], [9.93, 2.69, 5.39], [0.47, 9.45, 3.81], [1.34, 3.23, 3.33], [6.03, 5.14, 7.59], [1.04, 0.82, 9.72]], "Si": [[0.93, 10.02, 2.33], [7.01, 4.63, 6.45], [7.5, 8.18, 9.37], [6.64, 10.54, 2.78], [10.61, 2.79, 6.87], [8.96, 5.93, 2.68], [6.83, 4.1, 3.4], [5.04, 7.14, 4.2], [2.28, 10.6, 9.18], [10.25, 0.71, 9.16], [2.27, 6.47, 4.85], [9.37, 4.48, 0.29], [4.91, 2.27, 3.21], [5.51, 1.96, 9.49]]}}, "density": {"method": "The volume that VASP's r²SCAN+rVV10 gave after the learned potential's quench.", "known_error": "It was 4% from the measured density (root mean square) in 45 oxide glasses and dense films.", "g_per_cm3": 4.41}, "thermal_conductivity": {"method": "Calculated by the harmonic theory of Allen and Feldman, in r²SCAN+rVV10 without spin, by our plane-wave PAW DFT code. That relaxed the cell's atoms again at its volume, to 0.003 eV/Å, and found its force constants by perturbation theory, at 500 eV and Γ. They were interpolated to 4×4×4 wavevectors, with the long-ranged forces of the Born charges. A mode's diffusivity sums its couplings to the others by the heat flux, and we gave that sum's delta function a Gaussian's standard deviation of 1.4 meV, which is four spacings of the lower half of the modes. The modes have Bose–Einstein statistics, and the structure is frozen at every temperature. Anharmonicity, the long free paths of sound waves, any electrons' heat and a film's interfaces are left out.", "known_error": "It usually reads low, and it failed its check on films. For about 55 bulk oxide glasses at room temperature, it gave a median 0.8 of the measured value, and 0.65 to 1.1 for eight in ten. About a quarter of those were measured as diffusivities, which we multiplied by our own heat capacities. For 19 oxide and nitride films the median was 0.8 too, but that range was 0.5 to 1.6, and it predicted the changes between one laboratory's films no better than assuming none. In–Zn and In–Ga–Zn oxides read 0.45 to 0.75, and no oxide of Hf or Zr could be checked. Other temperatures are nearly unchecked, and the cold values can be much lower still, as Si₃N₄'s was at 100 K.", "at_300_k_w_per_m_k": 0.921, "along_x_y_and_z_at_300_k_w_per_m_k": [0.951, 0.85, 0.962], "by_temperature_w_per_m_k": {"100 K": 0.394, "150 K": 0.587, "200 K": 0.732, "250 K": 0.84, "300 K": 0.921, "400 K": 1.03, "500 K": 1.09, "600 K": 1.13}}, "dielectric_response": {"method": "Perturbation theory in r²SCAN+rVV10 by our DFT code, on a shifted 2×2×2 mesh, with the ions' part from the harmonic modes at Γ. One soft mode can dominate that part in a cell.", "known_error": "These weren't themselves checked against measurements. In 356 oxide cells both constants were a median 2% above those of a method in VASP, whose static constant erred by about 25% against measured oxides. That one was 1.6 to 1.8 times too high for five of nine films with much La or Zr, and only 0.4 to 0.6 of the four highest measured constants, those of Nb₂O₅, SrTa₂O₆, LaLuO₃ and a bismuth borate.", "electronic_dielectric_constant": 3.26, "static_dielectric_constant": 9.46, "mean_born_charges_e": {"Al": 2.83, "Hf": 4.4, "N": -2.31, "O": -1.99, "Si": 3.3}}, "run_times": ["r²SCAN+rVV10 relaxation, perturbation theory with a field and Allen–Feldman sums in our DFT code (102 atoms): 472 s on 16 vCPUs (AMD EPYC)."]}